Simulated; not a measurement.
{"formula": "AuRhS2", "space_group": "R-3m", "property": "relaxed structure and formation energy", "method": {"name": "r²SCAN", "program": "dft", "known_error": "On compounds other than oxides and halides in our tests, it missed measured formation enthalpies by 0.06 eV per atom and volumes by 1.6% on average. Its competing phases and elements may have used any of our builds. Put on one zero, their energies agreed within 0.13 meV per atom in nine of ten, but about one magnetic run in fifty ended in another state."}, "notes": ["The values with spin–orbit coupling rest on a further run, with no atom moved. All the others leave it out.", "The hull is built from a list of measured and predicted phases of these elements, in the same method. Most of those were relaxed by a learned potential and then loosely by DFT, which in a few left the potential's cell as it was.", "In our tests the cohesive energies of 22 transition metals missed by 0.4 eV per atom on average, and a compound carries its elements' errors in proportion.", "The formation energy is relative to fcc Au, fcc Rh and orthorhombic S₈.", "Our list of phases has no other structure of this formula, so none was compared."], "values": {"formation_energy_eV_per_atom": -0.504, "energy_above_hull_meV_per_atom": 0, "cohesive_energy_eV_per_atom": 4.2, "band_gap_eV": 0.92, "gap_is_direct": false, "least_direct_gap_eV": 1.38, "density_g_per_cm3": 7.96, "volume_Å3_per_atom": 18.98, "magnetic_order": "none", "formation_energy_with_spin_orbit_eV_per_atom": -0.497, "band_gap_with_spin_orbit_eV": 0.89, "least_direct_gap_with_spin_orbit_eV": 1.37, "dimensions_of_bonding": 3, "is_polar": false, "nearest_neighbours_Å": {"Au–S": 2.3, "Rh–S": 2.37}, "neighbours": {"Au": "2 S at 2.30 Å (180° apart)", "Rh": "6 S at 2.37 Å [RhS₆ octahedron, angles 83 to 97°]", "S": "1 Au at 2.30 Å and 3 Rh at 2.37 Å"}, "shortest_distances_of_other_pairs_Å": {"Au–Au": 3.55, "Rh–Rh": 3.55}, "lowest_mixture_of_other_formulas": [{"formula": "Rh2S3", "space_group": "Pbcn", "share_of_atoms": 0.625, "formation_energy_eV_per_atom": -0.626, "structure_is_from": "the Materials Project"}, {"formula": "Au2S", "space_group": "Pn-3m", "share_of_atoms": 0.375, "formation_energy_eV_per_atom": -0.112, "structure_is_from": "the Materials Project"}], "energy_above_that_mixture_meV_per_atom": -71}, "structure": {"cell": {"a": 3.548, "c": 20.897}, "sites": [["Au", "3a", 0, 0, 0], ["Rh", "3b", 0, 0, 0.5], ["S", "6c", 0, 0, 0.1099]], "relaxed_in": "r²SCAN", "before_relaxation": {"source": "a calculated one from the Open Quantum Materials Database", "space_group": "P2_1/m", "cell": {"a": 6.208, "b": 3.579, "c": 7.294, "beta": 106.45}, "sites": [["Au", "2e", 0.2176, 0.25, 0.0015], ["Rh", "2e", 0.7501, 0.25, 0.4958], ["S", "2e", 0.135, 0.25, 0.6699], ["S", "2e", 0.3565, 0.25, 0.3329]]}}, "notes_on_the_results": {"notes": ["DFT reaches this structure both by itself and after a learned potential has taken the relaxation's first steps. No distortion of lower symmetry was looked for, except any that an order of spins or orbitals brings, so the crystal may be unstable against one.", "The crystal's relaxation began in space group P2_1/m with 8 atoms in the primitive cell, and ended within 0.03 Å of the higher symmetry of space group R-3m.", "Through its 6 S, Rh shares edges with 6 Rh. That count leaves out Au.", "The relaxed crystal is itself among the listed phases, one from OQMD.", "No moments survive from a start with parallel spins.", "The band gap is indirect, from a point near k = (0.17, 0, 1.12) to a point near k = (0, 0.32, 0.87). The least direct gap lies at a point near k = (0, 0.28, 0.93). Here k is in the reciprocal axes of the conventional cell.", "At its size, the gap in r²SCAN is typically 20 to 40% too narrow, by our tests, and can be under half the real one."]}, "run_times": {"relaxation_and_ground_state": ["The learned potential PET-MAD, first guess at the structure, which DFT may not use (8 atoms): 10 s on 4 vCPUs (Intel Xeon).", "r²SCAN single point, 6 runs: from 3 s (4 atoms, 100 k-points) to 13 s (8 atoms, 288 k-points) on 4 vCPUs (AMD EPYC), summing to 53 s.", "r²SCAN relaxation, 3 runs (8 atoms): from 7 s to 9 s (both of those: 120 k-points, 5 steps) on 16 vCPUs (AMD EPYC), summing to 24 s.", "r²SCAN relaxation, 2 runs: 6 s (4 atoms, 196 k-points, 2 steps) and 17 s (8 atoms, 72 k-points, 7 steps) on 4 vCPUs (AMD EPYC).", "r²SCAN single point with band energies, 3 runs (4 atoms, 196 k-points): from 4 s (bands at 43 k-points) to 8 s (bands at 96 k-points) on 4 vCPUs (AMD EPYC), summing to 18 s.", "r²SCAN+SOC single point with band energies (4 atoms, 100 k-points, bands at 12 k-points): 8 s on 4 vCPUs (AMD EPYC).", "Together these used 14 vCPU-minutes."]}}